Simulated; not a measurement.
{"step": "MoCl* → Mo* + Cl*", "covered_by": "Si*, 8 in the cell, or 5.9 a nm²", "face": "Mo₃Si(110)", "about": "Part of a network of reactions for the thermal atomic layer deposition of Mo3Si on itself. The slab was cut from the crystal at rev-vdW-DF2's lattice (a = 4.891 Å), and is 6.7 Å thick, with its lowest 44% of atoms held and Si outermost. In rev-vdW-DF2 it had the lowest surface energy of 15 endings of 5 low-index faces that aren't polar, each in its smallest cell, at chemical potentials midway between those of the film's equilibria with its two neighbouring solids. In rev-vdW-DF2's tests of this slab with Cl, CO and an adatom, a finer k-mesh than the energies' moved an energy of adsorption by up to 0.008 eV (0.5%), a wider cell (where the site was the same) by 0.005 eV (0.3%), and more held layers by 0.05 eV (3.1%), where the percentages are of those energies' mean size.", "method": "Plane-wave PAW DFT in our DFT code. rev-vdW-DF2 made the structures and vibrations, from starts that learned potentials proposed, and r²SCAN+rVV10, optB88-vdW and RPBE are single points on those structures. optB88-vdW is close kin to rev-vdW-DF2, so their agreement shows little. RPBE has no dispersion, so it binds large fragments too weakly, to the slab and to each other. A star marks what is adsorbed. Energies are electronic, with no zero-point energy unless they say so. PET-MAD ran with D3 dispersion. The slab is Mo48Si24, with its lowest 32 atoms held, in a cell of 1.35 nm² by 22.5 Å, with a dipole correction. Its k-mesh is 2×2 shifted for structures and 3×3 shifted for energies, which are extrapolated from a Gaussian smearing of 0.2 eV. Each energy had a search for lower electronic states. rev-vdW-DF2's also tested for a magnet, and the other methods have spin only where it found one. In a bond or a structure the slab's atoms are marked (s) and the layer's (l), and z is from the slab's highest atom under the layer alone. Atoms count as bonded within 1.22 times the sum of their covalent radii plus 0.1 Å, and hollows of different stacking aren't told apart. Wavenumbers are with the slab held still, so by the reduced mass the stretch of a bond to one of its atoms is too low, by up to about half where that atom is much the lighter. The layer is held still too, so the stretch of a heavy atom's bond to one of its light atoms can be several times too low. The layer serves as the surface. Its atoms stay near their places in the lowest arrangement found in which all touch the slab, and none of the slab's moves by over about 1.8 Å. Each energy is taken against that layer alone. Whatever the equation names is added to the whole layer. Whether such a layer would form, or last at a process's temperature, isn't tested here. Each reactant and product is at its lowest found, in a cell of its own with the whole layer.", "the_layer_alone_in_rev-vdW-DF2": {"copies_by_their_bonds": {"Si to 3 Mo and 2 Si": 8}, "contacts_of_bonding_length_between_copies": {"Si–Si": 8}}, "search": "The learned potential PET-MAD began 18 scans and 40 guesses with the bonds half made, and refined the lowest. DFT tried 1 of its lowest paths, and a lower one may exist. Moves between sites are taken to be faster than the step.", "known_errors": ["Against 15 barriers of small molecules on Ru, Rh, Ir and NiAl, derived from measurements (three are those of functionals that match molecular beams, one of them RPBE), the mean absolute error was 0.41 eV (46% of the mean size) in rev-vdW-DF2, 0.50 (55%) in r²SCAN+rVV10, 0.35 (39%) in optB88-vdW and 0.16 (18%) in RPBE. On average rev-vdW-DF2 put the 7 from the gas 0.56 eV (77%) too low, the 5 splittings on the surface 0.29 eV (31%) too low and the 3 recombinations 0.28 eV (22%) too high. In rev-vdW-DF2, 29 differences between them of over 0.2 eV (0.87 on average) were 58% off, and 86% had the right sign. So rev-vdW-DF2 missed our pass mark (0.2 eV and 25%, with differences under 50% off and 85% right in sign). RPBE met it. Trends between faces are barely tested. No measured case had a halogen, a precursor or a large ligand, or was on Mo or a silicide.", "In all 26 whole reactions that were checked against tabulated enthalpies (of metal halides, carbonyls and RuO₄), all four methods put the way from the gaseous precursor to the film too far uphill, by a mean 1.6 to 1.9 eV a molecule (47% to 57% of the mean size). Their spread doesn't show this error, and how it's shared among the steps is unknown.", "That check is of clean faces. Among spectators only two values were checked, water's binding among O on Ru and CO's barrier to burning among O on Rh (with 0.44 of a layer, against the measured 0.5), and the mean absolute error was 0.18 eV (20% of the mean size) in rev-vdW-DF2, 0.33 (37%) in r²SCAN+rVV10, 0.18 (21%) in optB88-vdW and 0.27 (30%) in RPBE. These are too few for a pass.", "A lower arrangement may exist. A fragment that is no step's reactant has seldom had such a start.", "Of 161 random states and tops on covered faces, a search twice as long from another seed found one lower by over 0.1 eV for 29 (18%), by 1.12 eV at most, and only a higher one for 25. It found one for 1 of the 2 that had none.", "In 14 random cases with no spin in the narrower cells, VASP's r²SCAN+rVV10 gave the saddles' heights over their two ends within 0.008 eV of this program's on average (1.0% of their mean size), and 0.04 eV at worst."], "outcome": "The top is a saddle that was converged on DFT's forces, with a negative curvature along its mode. DFT relaxations from its two sides gave the structures before and after it. Those could stop at 0.05 eV/Å, so either may be a shelf and no true minimum.", "top_above_the_reactants_eV": {"covered": {"rev-vdW-DF2": 0.32, "r²SCAN+rVV10": 0.31, "optB88-vdW": 0.24, "RPBE": 0.39, "range": "0.15 eV, 48% of their mean size (0.08 eV without RPBE)"}, "clean": {"rev-vdW-DF2": 0.98, "r²SCAN+rVV10": 1.1, "optB88-vdW": 0.98, "RPBE": 1.15}}, "top_above_the_products_eV": {"covered": {"rev-vdW-DF2": -0.14, "r²SCAN+rVV10": -0.22, "optB88-vdW": -0.04, "RPBE": -0.15, "range": "0.18 eV, 131% of their mean size (0.18 eV without RPBE)"}, "clean": {"rev-vdW-DF2": 0.07, "r²SCAN+rVV10": 0.11, "optB88-vdW": 0.05, "RPBE": 0.09}}, "reaction_energy_eV": {"covered": {"rev-vdW-DF2": 0.46, "r²SCAN+rVV10": 0.53, "optB88-vdW": 0.28, "RPBE": 0.54, "range": "0.26 eV, 57% of their mean size (0.25 eV without RPBE)", "signs": "agree"}, "clean": {"rev-vdW-DF2": 0.91, "r²SCAN+rVV10": 1.0, "optB88-vdW": 0.93, "RPBE": 1.07}}, "rise_of_the_top_from_the_clean_face_eV": {"rev-vdW-DF2": -0.35, "r²SCAN+rVV10": -0.56, "optB88-vdW": -0.51, "RPBE": -0.42, "range": "0.21 eV, 46% of their mean size (0.21 eV without RPBE)", "signs": "agree"}, "rates": {"about": "By transition-state theory, at kT/h over the highest in free energy of the top and the two sides, with no tunnelling, diffusion or count of equivalent paths. Where two fragments meet, a constant is per site, and is to be multiplied by both coverages. The adsorbate's atoms vibrate harmonically on a rigid slab, with imaginary modes and those under 50 cm⁻¹ raised to that, which understates the entropy of what is loosely bound. They leave out the layer's own vibrations and the entropy of its arrangements.", "°C": [200, 300, 400], "forward": {"rev-vdW-DF2_zero_point_change_to_the_top_eV": 0.0, "rev-vdW-DF2_prefactor_over_the_top_at_300_°C_per_s": "9.3e+11", "log10_rate_constant_per_s": {"rev-vdW-DF2": [7.6, 8.5, 9.2], "r²SCAN+rVV10": [6.9, 7.9, 8.7], "optB88-vdW": [9.4, 9.9, 10.2], "RPBE": [6.7, 7.8, 8.6], "range": [2.7, 2.1, 1.6], "range_without_RPBE": [2.5, 2.0, 1.5]}}, "backward": {"rev-vdW-DF2_zero_point_change_to_the_top_eV": -0.01, "rev-vdW-DF2_prefactor_over_the_top_at_300_°C_per_s": "2.8e+12", "log10_rate_constant_per_s": {"rev-vdW-DF2": [13.0, 13.1, 13.1], "r²SCAN+rVV10": [13.0, 13.1, 13.1], "optB88-vdW": [13.0, 12.9, 12.8], "RPBE": [13.0, 13.1, 13.1], "range": [0.0, 0.2, 0.3], "range_without_RPBE": [0.0, 0.2, 0.3]}}}, "in_rev-vdW-DF2": {"apart": {"MoCl*": "Mo to 2 Mo and 3 Si", "Mo*": "Mo to 5 Mo and 4 Si", "Cl*": "Cl to 1 Si"}, "along_the_path": {"before": {"eV_against_the_top_on_the_structures_mesh": -0.1, "parting_Mo1–Cl2_Å": 2.51, "bonded": "Mo to 4 Mo and 4 Si; Cl to 1 Si"}, "top": {"eV_against_the_top_on_the_structures_mesh": 0.0, "parting_Mo1–Cl2_Å": 3.05, "bonded": "Mo to 4 Mo and 4 Si; Cl to 1 Si"}, "after": {"eV_against_the_top_on_the_structures_mesh": -0.45, "parting_Mo1–Cl2_Å": 4.21, "bonded": "Mo to 5 Mo and 4 Si; Cl to 1 Si"}}, "at_the_top": {"bonds_to_the_slab_Å": {"Mo1–Si(l)": [2.42, 2.46], "Mo1–Si(s)": [2.45, 2.47], "Mo1–Mo(s)": [2.54, 3.0, 3.12, 3.32], "Cl2–Si(l)": [2.17]}, "bader_charge_e": -0.49, "bader_charges_e": {"Mo1": 0.19, "Cl2": -0.69}, "work_function_eV": {"the_layer_alone": 4.85, "with_it": 4.89}, "wavenumbers_cm-1": "69i 56 156 187 219 270", "structure_Å": "Mo1 0.00 0.00 0.83; Cl2 -0.40 1.67 3.35; Mo(s) -0.02 0.08 -1.71; Mo(s) 1.97 -1.33 -1.48; Mo(s) 0.35 2.75 -0.60; Mo(s) -0.42 -2.62 -0.57; Si(s) 2.15 0.91 0.03; Si(s) -2.19 -0.74 0.03; Si(l) 1.31 -1.96 1.39; Si(l) -1.21 2.06 1.38"}}, "notes": ["Where a top lies below the reactants or the products, the barrier is only the rise to the higher of those."], "notes_on_the_results": {"doubts": ["Mo* moves an atom of the slab or the layer by 1.15 Å, so it doesn't simply lie on the face as that was cut.", "The top moves an atom of the slab or the layer by 1.22 Å, so it doesn't simply lie on the face as that was cut."]}, "run_times": ["a search for a fragment's layers with the learned potential PET-MAD (104 atoms): 2,033 s on 16 vCPUs (AMD EPYC).", "anneals by molecular dynamics, and relaxations with a learned potential, and not DFT (80 atoms): 95 s on one shared H100.", "relaxations with a learned potential, and not DFT (80 atoms): 2 s on one shared H100.", "rev-vdW-DF2 relaxation of a slab in our DFT code, 5 runs (80 atoms): 58 to 229 s each on 16 vCPUs (AMD EPYC, Intel Xeon).", "rev-vdW-DF2 single point on a slab in our DFT code, with a search for lower electronic states, 3 runs (80 to 82 atoms): 61 to 244 s each on 16 vCPUs (AMD EPYC, Intel Xeon).", "a search for a fragment's poses with the learned potential PET-MAD (82 atoms): 202 s on 16 vCPUs (Intel Xeon).", "a search for a step's saddles with the learned potential PET-MAD (82 atoms): 709 s on 16 vCPUs (AMD EPYC).", "rev-vdW-DF2 search for a saddle and its ends in our DFT code, with the learned potential PET-MAD choosing the steps (82 atoms): 521 s on 16 vCPUs (Intel Xeon).", "r²SCAN+rVV10 single point on a slab in our DFT code, with a search for lower electronic states, 2 runs (80 to 82 atoms): 133 to 254 s each on 16 vCPUs (AMD EPYC, Intel Xeon).", "optB88-vdW single point on a slab in our DFT code, with a search for lower electronic states, 2 runs (80 to 82 atoms): 55 to 120 s each on 16 vCPUs (AMD EPYC, Intel Xeon).", "RPBE single point on a slab in our DFT code, with a search for lower electronic states, 2 runs (80 to 82 atoms): 33 to 43 s each on 16 vCPUs (AMD EPYC).", "rev-vdW-DF2 force constants of an adsorbate by finite differences in our DFT code (82 atoms): 455 s on 16 vCPUs (Intel Xeon)."]}